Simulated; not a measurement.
{"formula": "K2Mn3V2O8(CO3)", "space_group": "P6_3/m", "property": "magnetic ordering temperature, exchange couplings and magnons", "method": {"name": "r²SCAN+U (U = 1.7 eV on Mn and 1 eV on V) fit to collinear orders' energies, with a classical Monte Carlo", "program": "The DFT code and UppASD 6.0.2", "known_error": "On oxides and fluorides with a U it was mostly too low, and came within a quarter of the measured ordering temperature for 7 of 9 in our first test but only 1 of 11 in a second, where it gave 0.1 to 2 times the measured one, and it was far too high for a ferromagnetic iodide."}, "notes": ["These values belong to the calculated collinear order, which may well not be the real one, and another order would have others.", "The couplings are from the energies of collinear orders, with the relaxed crystal held. 11 runs were made, in cells of up to 76 atoms. The k-meshes have 12 to 25 points.", "The model leaves out anisotropy, which can hold a collinear order against a small gain.", "The Curie–Weiss temperature is much rougher than an ordering temperature, and can have the wrong sign where couplings compete.", "A coupling's neighbours are the number of such pairs that an atom of its first site has, on average.", "With the same couplings, quantum spins S would have mean-field and Curie–Weiss temperatures (S + 1)/S times as large as these classical ones.", "With a U the couplings and magnons may still be too strong. Classical spins order too low, which can hide that in the temperature.", "An element's sites are numbered as they come in the structure.", "The remaining notes are on the crystal's structure and ground state.", "In our tests on oxides of divalent Mn or Ni, the gap in r²SCAN with a U was mostly too narrow, by up to 1.8 eV.", "r²SCAN+U can choose the wrong magnetic order, or give one to a crystal that really has none."], "caution": "Some of these results are doubtful; see the notes after them.", "values": {"neel_temperature_K": null, "mean_field_temperature_K": null, "curie_weiss_temperature_K": -168, "model_keeps_the_order": false, "magnon_bandwidth_meV": null, "mean_spins_with_what_they_induce_μB": {"Mn1": 5.0, "Mn2": 5.0}, "chief_couplings": [{"pair": "Mn2–Mn2", "distance_Å": 3.0, "neighbours": 3, "spins": "opposed", "J_meV": -21.1}, {"pair": "Mn2–Mn2", "distance_Å": 5.19, "neighbours": 6, "spins": "parallel", "J_meV": -0.6}, {"pair": "Mn2–Mn2", "distance_Å": 5.99, "neighbours": 3, "spins": "opposed", "J_meV": 0.24}, {"pair": "Mn1–Mn1", "distance_Å": 5.19, "neighbours": 6, "spins": "parallel", "J_meV": -0.6}, {"pair": "Mn1–Mn2", "distance_Å": 6.26, "neighbours": 6, "spins": "parallel", "J_meV": 0.21}, {"pair": "Mn1–Mn2", "distance_Å": 6.42, "neighbours": 6, "spins": "opposed", "J_meV": 0.19}]}, "measured": ["Measured: Curie-Weiss temperature -114 K (Curie-Weiss fit 200-300 K with temperature-independent term, B = 1 T, magnetic susceptibility)."], "structure": {"cell": {"a": 5.187, "c": 22.362}, "sites": [["K", "4f", "1/3", "2/3", 0.6583], ["Mn", "2a", 0, 0, 0.25], ["Mn", "4f", "1/3", "2/3", 0.004], ["V", "4e", 0, 0, 0.08], ["C", "2c", "1/3", "2/3", 0.25], ["O", "4e", 0, 0, 0.1556], ["O", "6h", 0.0667, 0.4427, 0.25], ["O", "12i", 0.0101, 0.6893, 0.5548]], "relaxed_in": "r²SCAN+U (U = 1.7 eV on Mn and 1 eV on V)", "starting_structure": "a measured one from the Crystallography Open Database"}, "ground_state": {"method": "r²SCAN+U", "program": "dft", "energy_above_hull_meV_per_atom": 0, "magnetic_order": "antiferromagnetic", "kind_of_order_is_decided_in_this_method": false}, "notes_on_the_results": {"notes": ["They are fitted to E = −Σ J e·e over pairs of unit vectors, so a positive J favours parallel spins. There are 6 couplings, out to 6.4 Å, which take in those of longer bonds. The fit misses the energies by 0.01 meV per spin, where those energies span 43 meV per spin.", "All of one atom's couplings add up to: Mn1 −3.30, Mn2 +59.1 meV. In such a sum each counts as positive where it favours this order. In the model, parallel spins lie 41 meV per spin above this order, with the structure held.", "Cooled in UppASD, the model ends in a spiral or canted state, 0.81 meV per spin below this order. That gain is 4.1% of the cooled state's energy. In that state the Mn1–Mn1 pairs at 5.19 Å that are parallel in this order have a mean cosine of −0.50, and the Mn1–Mn2 pairs at 6.26 Å that are parallel in this order have a mean cosine of +0.02.", "In a classical Monte Carlo (UppASD) the cooled state orders at 76 K, against 228 K in mean field. Since that state isn't the collinear order that was calculated, neither of its temperatures is given as a value. In one direction its order has next to no stiffness, since its layers or chains are hardly coupled or since couplings cancel, and a lone layer or chain of such spins never quite orders. So the Monte Carlo's figure is only an estimate: the temperature at which the order spreads across the finite sample that was simulated, or across one of its layers. Whether and where the real crystal orders would depend on its anisotropy and on quantum fluctuations, which are left out.", "The remaining notes are on the crystal's structure and ground state.", "The magnetic order is undecided, since the lowest states are too close to rank with confidence.", "The gap depends on the order: in r²SCAN+U and on the same k-points, another state, with a net moment of 5.0 μB per formula unit, has a gap that is 0.06 eV narrower."]}, "run_times": {"this_property": ["r²SCAN+U single point, 11 runs (spin-polarised): from 12 s (38 atoms, 25 k-points) to 46 s (76 atoms, 12 k-points) on 16 vCPUs (AMD EPYC), summing to 5.0 min.", "UppASD, classical Heisenberg Monte Carlo temperature scan with the model's ground state (6 spins and 54 couplings per cell, supercells of some thousands of spins): 40 s on 16 vCPUs (Intel Xeon).", "Together these used 91 vCPU-minutes."]}}